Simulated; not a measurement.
{"formula": "BaYFe2O5", "space_group": "P4/mmm", "property": "phonon spectrum", "method": {"name": "harmonic phonons by finite displacements in r²SCAN+U", "program": "Our DFT code for the forces and phonopy 4.13 for the interpolation, with our own scripts for the force constants and sums", "known_error": "In our tests of r²SCAN, 11 of 136 crystals with a measured structure had an imaginary mode, and in 7 crystals whose lowest mode was at 20i to 73i cm⁻¹, VASP's lay within 9 cm⁻¹ of it."}, "notes": ["The force constants are from frozen waves at 7 distinct wavevectors, on a superlattice that is at least 11 Å across.", "The LO–TO splitting is from Born charges and ε∞ found by perturbation theory in our DFT code with PBEsol+U, on the crystal as relaxed in PBEsol+U, with a U of 3.5 eV on Fe, so the longitudinal modes and the highest frequency are less sure than the rest.", "The optical frequencies at Γ are without the shift of the longitudinal modes.", "The zone's boundary is listed only where a wave doubles the cell.", "The dispersion's lines are in the reciprocal axes of the conventional cell, and run from Γ up to the wave that doubles the primitive cell. A point with * is interpolated, which is least sure for the lowest branches, and can make a real mode imaginary. At ζ = 0 the longitudinal modes have their shift for that direction.", "A negative frequency is an imaginary one.", "The remaining notes are on the crystal's structure and ground state.", "A measured crystal that otherwise matches it is reported with a distortion to a lower symmetry, which the calculated one lacks.", "In our tests on oxides, the gap in r²SCAN with a U missed measured ones by 0.5 eV on average, and was about as often too wide as too narrow.", "r²SCAN+U can choose the wrong magnetic order, or give one to a crystal that really has none."], "caution": "Some of these results are doubtful; see the notes after them.", "structure": {"cell": {"a": 3.931, "c": 7.463}, "sites": [["Ba", "1a", 0, 0, 0], ["Y", "1b", 0, 0, 0.5], ["Fe", "2h", 0.5, 0.5, 0.2726], ["O", "1c", 0.5, 0.5, 0], ["O", "4i", 0, 0.5, 0.312]], "relaxed_in": "r²SCAN+U (U = 2.5 eV on Fe)", "starting_structure": "a calculated one from the Materials Project"}, "values": {"has_imaginary_modes": true, "most_imaginary_frequency_cm-1": -426, "most_imaginary_at": "M", "highest_frequency_cm-1": 697, "optical_frequencies_at_gamma_cm-1": [-215, 93, 93, 119, 161, 161, 165, 165, 194, 229, 236, 236, 252, 288, 288, 311, 311, 341, 346, 436, 532, 532, 534, 534], "highest_longitudinal_frequency_at_gamma_cm-1": 647, "frequencies_at_zone_boundary_cm-1": {"M": [-426, 21, 80, 101, 101, 132, 132, 164, 182, 217, 217, 239, 240, 259, 259, 309, 309, 344, 344, 352, 352, 411, 421, 430, 513, 584, 681], "X": [-371, 82, 83, 101, 125, 128, 166, 182, 185, 200, 230, 248, 253, 268, 270, 304, 317, 319, 351, 354, 382, 400, 469, 511, 518, 518, 623], "A": [42, 93, 102, 102, 122, 122, 157, 179, 182, 183, 183, 210, 300, 300, 325, 325, 330, 330, 343, 343, 412, 420, 442, 445, 504, 556, 686], "Z": [65, 65, 66, 66, 108, 123, 155, 155, 169, 174, 174, 207, 209, 241, 241, 290, 290, 310, 310, 341, 393, 427, 529, 529, 536, 536, 548], "R": [75, 84, 86, 114, 128, 130, 180, 192, 192, 198, 213, 267, 274, 276, 312, 323, 326, 340, 351, 361, 436, 444, 452, 495, 513, 516, 630]}, "dispersion_cm-1": {"(ζ, 0, 0)": {"ζ = 0": [-215, 0, 0, 0, 93, 93, 119, 161, 161, 165, 194, 194, 229, 236, 248, 252, 288, 311, 311, 341, 346, 411, 436, 532, 534, 534, 647], "ζ = 1/4*": [-248, 69, 77, 96, 111, 112, 134, 170, 186, 192, 218, 228, 235, 237, 253, 276, 307, 326, 330, 343, 355, 416, 441, 521, 522, 528, 637], "ζ = 1/2": [-371, 82, 83, 101, 125, 128, 166, 182, 185, 200, 230, 248, 253, 268, 270, 304, 317, 319, 351, 354, 382, 400, 469, 511, 518, 518, 623]}, "(ζ, ζ, 0)": {"ζ = 0": [-215, 0, 0, 0, 93, 93, 119, 161, 161, 165, 194, 194, 229, 236, 248, 252, 288, 311, 311, 341, 346, 411, 436, 532, 534, 534, 647], "ζ = 1/4*": [-257, 78, 78, 95, 114, 126, 149, 186, 199, 204, 225, 229, 238, 239, 270, 290, 299, 300, 311, 343, 396, 397, 468, 477, 481, 565, 661], "ζ = 1/2": [-426, 21, 80, 101, 101, 132, 132, 164, 182, 217, 217, 239, 240, 259, 259, 309, 309, 344, 344, 352, 352, 411, 421, 430, 513, 584, 681]}, "(0, 0, ζ)": {"ζ = 0": [0, 0, 0, 93, 93, 116, 161, 161, 165, 165, 194, 206, 229, 236, 236, 288, 288, 311, 311, 335, 346, 436, 510, 532, 532, 534, 534], "ζ = 1/4*": [33, 33, 41, 87, 87, 124, 158, 158, 170, 170, 199, 200, 219, 238, 238, 289, 289, 311, 311, 344, 358, 435, 530, 530, 530, 535, 535], "ζ = 1/2": [65, 65, 66, 66, 108, 123, 155, 155, 169, 174, 174, 207, 209, 241, 241, 290, 290, 310, 310, 341, 393, 427, 529, 529, 536, 536, 548]}}, "density_of_states": {"bin_width_cm-1": 40, "percent_of_modes": [0, 4, 11, 8, 9, 11, 8, 10, 10, 3, 5, 5, 5, 4, 1, 1, 2, 1], "percent_imaginary": 2.0}, "mean_frequency_cm-1": null, "zero_point_energy_meV_per_atom": null, "vibrational_entropy_J_per_K_mol_atoms": null, "isochoric_heat_capacity_J_per_K_mol_atoms": null}, "ground_state": {"method": "r²SCAN+U", "program": "our DFT code", "energy_above_hull_meV_per_atom": 36, "magnetic_order": "antiferromagnetic"}, "notes_on_the_results": {"notes": ["There are imaginary modes at 4 of the 7 wavevectors that were calculated. The lowest calculated mode is 426i cm⁻¹ at M. It has 72% of its kinetic energy on O and 28% on Fe, and moves the atoms mostly along c. O moves furthest. So the crystal, as calculated, would distort at 0 K.", "The sums over the modes don't count as values, since they need every mode to be real. With every imaginary mode, which is 2.0% of all, taken as a real one of the same size, the sums over the zone give a mean frequency of 284 cm⁻¹, a zero-point energy of 52.8 meV per atom, and at 298 K an entropy of 23.5 and a heat capacity of 20.9 J/(K·mol of atoms).", "In a magnet with a gap, an imaginary mode of over half the spectrum's highest frequency may mean that the electrons' calculated state is itself unstable, or nearly so, to another order of charges or orbitals. Its size may then be far off, and it needn't show that the real crystal distorts.", "The forces are those of its calculated antiferromagnetic order at 0 K.", "The remaining notes are on the crystal's structure and ground state.", "Another structure of this formula, one from the Materials Project in space group Pmma, lies 17 meV per atom below the crystal.", "The lowest calculated mixture of competing phases rests on the fitted energy of Fe, with which that metal's compounds are usually off by 0.1 eV for each of its atoms, and seldom by over 0.3. Alloys and other metal-rich compounds of Fe are left out in r²SCAN+U, and one of them might lower the mixture."]}, "run_times": {"this_property": ["Our DFT code, r²SCAN+U single point (18 atoms, 128 k-points, spin-polarised): 1.8 min on 4 vCPUs (Intel Xeon).", "Our DFT code, r²SCAN+U single point, 38 runs (spin-polarised): from 33 s (18 atoms, 128 k-points) to 1.7 min (36 atoms, 64 k-points) on 16 vCPUs (AMD EPYC), summing to 43 min.", "Our DFT code, PBEsol+U single point, 3 runs (18 atoms, spin-polarised): from 13 s (36 k-points) to 36 s (256 k-points) on 4 vCPUs (AMD EPYC), summing to 80 s.", "Our DFT code, PBEsol+U relaxation (18 atoms, 100 k-points, spin-polarised, 6 steps): 14 s on 16 vCPUs (AMD EPYC).", "Our DFT code, PBEsol+U single point with band energies (18 atoms, 200 k-points, bands at 61 k-points, spin-polarised): 22 s on 16 vCPUs (AMD EPYC).", "Our DFT code, PBEsol+U single point with band energies, 3 runs (18 atoms, 200 k-points, spin-polarised): from 24 s (bands at 17 k-points) to 34 s (bands at 5 k-points) on 4 vCPUs (AMD EPYC), summing to 89 s.", "Our DFT code, PBEsol+U DFPT permittivity and Born charges with their ground state (18 atoms, 200 k-points, 800-point k-mesh for the field's response in a reduced basis, spin-polarised): 7.5 min on 16 vCPUs (AMD EPYC).", "phonopy, phonon spectrum and thermal properties from given force constants (9 atoms): 2 s on 4 vCPUs (Intel Xeon).", "phonopy, phonon density of states from given force constants (9 atoms): 1 s on 4 vCPUs (Intel Xeon).", "phonopy, phonon dispersion from given force constants (9 atoms): 1 s on 4 vCPUs (Intel Xeon).", "Together these used 14 vCPU-hours."]}}